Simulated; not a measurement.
{"formula": "C6H3Br3N2", "space_group": "Pca2_1", "property": "effective masses", "method": {"name": "r²SCAN+rVV10 without spin–orbit coupling or phonons, as the bare bands' conductivity masses, averaged over each edge's carriers at 300 K", "program": "The DFT code and BoltzTraP2 26.3.1"}, "notes": ["A carrier's mass is the harmonic mean over directions.", "The distance to the next band is the least at one k-point, among the states within 0.1 eV of the edge.", "A density-of-states mass gives the effective density of states at 300 K, and can lie under the conductivity mass where a band isn't parabolic.", "Coordinates of k are in the reciprocal axes of the conventional cell.", "The remaining notes are on the crystal's structure and ground state.", "In a crystal of molecules, the gap in r²SCAN+rVV10 was typically 35 to 45% narrower than by G₀W₀ in our tests."], "caution": "Some of these results are doubtful; see the notes after them.", "values": {"electron_mass_mₑ": 2.3, "electron_masses_by_direction_mₑ": {"along b": 1.2, "along c": 2.5, "along a": 14}, "electron_density_of_states_mass_mₑ": 4.1, "effective_density_of_conduction_states_at_300_K_per_cm3": 2.1e+20, "conduction_bottom_at": "zone-boundary point k = (0.5, 0.5, 0)", "distance_to_the_next_conduction_band_eV": 0.0, "hole_mass_mₑ": 16, "hole_masses_by_direction_mₑ": {"along b": 10, "along a": 16, "along c": 35}, "hole_density_of_states_mass_mₑ": 11, "effective_density_of_valence_states_at_300_K_per_cm3": 9.5e+20, "valence_top_at": "zone-boundary point k = (0, 0.5, 0)", "distance_to_the_next_valence_band_eV": 0.0}, "structure": {"cell": {"a": 7.612, "b": 7.039, "c": 15.583}, "sites": [["C", "4a", 0.0938, 0.1229, 0], ["C", "4a", 0.1097, 0.4108, 0.3086], ["C", "4a", 0.1589, 0.2808, 0.0406], ["C", "4a", 0.1739, 0.3269, 0.6805], ["C", "4a", 0.207, 0.3737, 0.2502], ["C", "4a", 0.2194, 0.0226, 0.1126], ["H", "4a", 0.024, 0.445, 0.3606], ["H", "4a", 0.0611, 0.2469, 0.7045], ["H", "4a", 0.1228, 0.4555, 0.6505], ["N", "4a", 0.1321, 0.9625, 0.0454], ["N", "4a", 0.2418, 0.2137, 0.1137], ["Br", "4a", 0.0286, 0.8891, 0.3966], ["Br", "4a", 0.1474, 0.5393, 0.0171], ["Br", "4a", 0.1908, 0.8684, 0.6993]], "relaxed_in": "r²SCAN+rVV10", "starting_structure": "a measured one from the Crystallography Open Database"}, "ground_state": {"method": "r²SCAN+rVV10", "program": "dft", "energy_above_hull_meV_per_atom": 469, "magnetic_order": "none"}, "notes_on_the_results": {"notes": ["Two bands meet at the conduction bottom, to within 5 meV."], "on_the_method": {"known_error": "We have no test on crystals of molecules or on bands as narrow as its holes', whose masses depend strongly on the functional, and whose real carriers often hop as small polarons."}}, "run_times": {"this_property": ["r²SCAN+rVV10 single point with band energies, 7 runs (56 atoms, 18 k-points): from 23 s (bands at 2 k-points) to 6.8 min (bands at 320 k-points) on 16 vCPUs, summing to 16 min.", "BoltzTraP2, band interpolation and Boltzmann transport (56 atoms, 9 bands, 368 irreducible k-points): 8 s on 4 vCPUs (AMD EPYC).", "Together these used 4.4 vCPU-hours."]}}